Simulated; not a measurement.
{"material": "amorphous Ga₀.₆Zn₀.₄O₁.₃ on Si", "family": "amorphous insulators on silicon, germanium and other cubic channels", "design": {"channel": "Si", "host": "Ga", "guest": "Zn", "share": 0.4, "nitrogen": 0}, "what": "one periodic stack of amorphous Ga₀.₆Zn₀.₄O₁.₃ and Si(001), with two interfaces", "formula": "Ga36Zn24O94Si88", "method": "A stack is periodic, with two abrupt interfaces on Si(001), and has no native oxide, interlayer, hydrogen or fixed charge. The insulator has just enough extra anions to take the electrons of the faces' cut bonds. The insulator was melted and quenched between the faces by the learned potential PET-MAD, with every mass set to 25 u, under restraints that keep the channel whole, its back bonds free of anions, the anions apart and the film unpolarised. Then r²SCAN relaxed it for up to about eight steps at one k-point, with the channel's inner planes held, and lined up the two sides by the potentials at their atoms. The insulator's edges are medians over 6 cells of the glass alone, which PET-MAD quenched and r²SCAN relaxed. They are from PBE0 with 1/ε∞ of exact exchange, in one snapshot of PET-MAD's zero-point and 300 K vibrations. The channel's edges are HSE06's at r²SCAN's lattice, with the valence edge raised as spin–orbit coupling raises r²SCAN's. The code is our DFT code, but for the channel's lattice and spin–orbit shift and the glass's ε∞, which are VASP's.", "check_against_measurements": {"summary": "This method failed its check, against internal photoemission from one group on 12 channels and photoemission from seven groups on silicon. Between channels, a change in the insulator's conduction edge over the channel's valence edge was 0.68 eV off (root mean square), where 0.5 was allowed and predicting no change gives 0.70. A change of insulator was 0.69 eV off for electrons, against 0.64, and 0.87 for holes, against 0.92. Without silica, both were about twice as far off as predicting no change. Against internal photoemission, the conduction edges of insulators other than silica lay 0.5 eV too low on silicon, on average, and 0.5 eV too high on germanium. Barriers for holes were 0.7 eV too high on average, and Al₂O₃'s and HfO₂'s on silicon 0.9 to 2.3 eV too high. Nine of the alloy channels weren't compared, SiGe among them. The channel's gap, which the barrier for electrons subtracts, is unchecked, as are the density, the permittivity and the bonds.", "properties": {}}, "caveats": ["The potential feels no long-range field, and it sets where the ions near the interface end up, and so the interface's dipole. Melting eight pairs again in r²SCAN moved their mean barriers by up to 0.7 eV, and the standard errors leave that out.", "A stack has a gap if r²SCAN gives it over 0.3 eV at its one k-point. The others are averaged in, and the mean is unsound if they are the majority.", "By our own rule, a cell is partly crystallised if its cations' strongest Bragg peak is over half a perfect crystal's. Glassy ones have 0.15 to 0.4 of it, and some lie between.", "The hybrid's gaps of these glasses can miss those of real films by about 2 eV either way. Silica's is 9.9 eV against a measured 8.9 (Afanas'ev and Stesmans, 2000)."], "this_stack": {"electron_barrier_ev": -0.738, "hole_barrier_ev": 3.774, "r2scan_gap_at_one_k_point_ev": 0.54}, "mean_of_all_stacks": {"electron_barrier_ev": null, "hole_barrier_ev": null, "percent_with_a_gap": 30.0}, "partly_crystallised": false, "strongest_bragg_peak_of_the_cations": 0.216, "mean_atom_of_the_channel_faces": {"bonds_to_insulator_anions": 2.188, "bonds_to_insulator_cations": 0.0, "bonds_along_the_face": 0.0, "share_with_under_four_bonds": 0.0}, "largest_force_left_ev_angstrom": 0.439, "quench_ps": 15.0, "structure_from_learned_potential": {"lattice_angstrom": [[10.88, 0.0, 0.0], [0.0, 10.88, 0.0], [0.0, 0.0, 32.239]], "sites_fractional": [["Si", 0.9849, 0.9741, 0.4234], ["Si", 0.3146, 0.2569, 0.4409], ["Si", 0.956, 0.4537, 0.4299], ["Si", 0.2582, 0.7432, 0.4212], ["Si", 0.5358, 0.0715, 0.4391], ["Si", 0.7524, 0.2491, 0.4152], ["Si", 0.4755, 0.4884, 0.424], ["Si", 0.7761, 0.766, 0.4238], ["Si", 0.123, 0.3651, 0.3872], ["Si", 0.3789, 0.1244, 0.3836], ["Si", 0.1282, 0.8698, 0.3807], ["Si", 0.3764, 0.6225, 0.3773], ["Si", 0.6173, 0.3778, 0.3797], ["Si", 0.8813, 0.118, 0.3786], ["Si", 0.6227, 0.8861, 0.3877], ["Si", 0.8771, 0.6149, 0.3826], ["Si", 0.0051, 0.2513, 0.339], ["Si", 0.2506, 0.0009, 0.3395], ["Si", 0.9998, 0.7452, 0.3388], ["Si", 0.2421, 0.4941, 0.3398], ["Si", 0.4967, 0.249, 0.3379], ["Si", 0.7472, 0.9948, 0.3389], ["Si", 0.5061, 0.7557, 0.34], ["Si", 0.7473, 0.501, 0.3382], ["Si", 0.125, 0.125, 0.2953], ["Si", 0.375, 0.375, 0.2953], ["Si", 0.125, 0.625, 0.2953], ["Si", 0.375, 0.875, 0.2953], ["Si", 0.625, 0.125, 0.2953], ["Si", 0.875, 0.375, 0.2953], ["Si", 0.625, 0.625, 0.2953], ["Si", 0.875, 0.875, 0.2953], ["Si", 0.0, 0.0, 0.2531], ["Si", 0.25, 0.25, 0.2531], ["Si", 0.0, 0.5, 0.2531], ["Si", 0.25, 0.75, 0.2531], ["Si", 0.5, 0.0, 0.2531], ["Si", 0.75, 0.25, 0.2531], ["Si", 0.5, 0.5, 0.2531], ["Si", 0.75, 0.75, 0.2531], ["Si", 0.125, 0.375, 0.2109], ["Si", 0.375, 0.125, 0.2109], ["Si", 0.125, 0.875, 0.2109], ["Si", 0.375, 0.625, 0.2109], ["Si", 0.625, 0.375, 0.2109], ["Si", 0.875, 0.125, 0.2109], ["Si", 0.625, 0.875, 0.2109], ["Si", 0.875, 0.625, 0.2109], ["Si", 0.0, 0.25, 0.1687], ["Si", 0.25, 0.0, 0.1687], ["Si", 0.0, 0.75, 0.1687], ["Si", 0.25, 0.5, 0.1687], ["Si", 0.5, 0.25, 0.1687], ["Si", 0.75, 0.0, 0.1687], ["Si", 0.5, 0.75, 0.1687], ["Si", 0.75, 0.5, 0.1687], ["Si", 0.125, 0.125, 0.1265], ["Si", 0.375, 0.375, 0.1265], ["Si", 0.125, 0.625, 0.1265], ["Si", 0.375, 0.875, 0.1265], ["Si", 0.625, 0.125, 0.1265], ["Si", 0.875, 0.375, 0.1265], ["Si", 0.625, 0.625, 0.1265], ["Si", 0.875, 0.875, 0.1265], ["Si", 0.0043, 0.997, 0.0833], ["Si", 0.2534, 0.2511, 0.0827], ["Si", 0.0011, 0.5027, 0.0839], ["Si", 0.2543, 0.7488, 0.0839], ["Si", 0.4913, 0.0052, 0.0864], ["Si", 0.7525, 0.2483, 0.0854], ["Si", 0.5041, 0.4966, 0.0812], ["Si", 0.7539, 0.7457, 0.0837], ["Si", 0.1312, 0.3817, 0.0422], ["Si", 0.3816, 0.1287, 0.0391], ["Si", 0.137, 0.8772, 0.0403], ["Si", 0.3778, 0.6264, 0.04], ["Si", 0.6345, 0.366, 0.0395], ["Si", 0.8809, 0.1282, 0.0436], ["Si", 0.6241, 0.8832, 0.0511], ["Si", 0.8836, 0.6285, 0.0383], ["Si", 0.9994, 0.2635, 0.0018], ["Si", 0.2873, 0.9776, 0.9978], ["Si", 0.0345, 0.7393, 0.9967], ["Si", 0.2332, 0.5218, 0.9974], ["Si", 0.5334, 0.2185, 0.9951], ["Si", 0.7326, 0.0126, 0.0091], ["Si", 0.4564, 0.7437, 0.9839], ["Si", 0.7898, 0.4653, 0.001], ["O", 0.1855, 0.8826, 0.6222], ["Ga", 0.0827, 0.7642, 0.6395], ["O", 0.9933, 0.7166, 0.5223], ["Ga", 0.7061, 0.5743, 0.6889], ["Ga", 0.8998, 0.5875, 0.761], ["O", 0.8163, 0.0167, 0.9026], ["O", 0.7686, 0.0847, 0.6204], ["Ga", 0.5715, 0.8946, 0.8383], ["Zn", 0.5458, 0.8218, 0.7063], ["O", 0.5323, 0.5445, 0.4661], ["O", 0.9607, 0.849, 0.8437], ["O", 0.7066, 0.7492, 0.69], ["O", 0.4742, 0.2613, 0.9517], ["O", 0.2103, 0.2497, 0.4802], ["O", 0.8373, 0.3576, 0.8956], ["Ga", 0.9434, 0.2673, 0.8677], ["Zn", 0.0734, 0.4542, 0.5941], ["Ga", 0.2403, 0.3443, 0.5299], ["O", 0.5306, 0.9512, 0.8912], ["O", 0.66, 0.4594, 0.8275], ["O", 0.4648, 0.446, 0.767], ["O", 0.734, 0.5062, 0.957], ["Ga", 0.5179, 0.7711, 0.5813], ["Zn", 0.2814, 0.6246, 0.5793], ["Ga", 0.8626, 0.8807, 0.9325], ["Ga", 0.2463, 0.7992, 0.7262], ["O", 0.8941, 0.3634, 0.9886], ["Zn", 0.8813, 0.1672, 0.7642], ["O", 0.4488, 0.6293, 0.6003], ["O", 0.8477, 0.3472, 0.4386], ["Ga", 0.1907, 0.2179, 0.8374], ["Zn", 0.0196, 0.8477, 0.7861], ["O", 0.6546, 0.3748, 0.6077], ["O", 0.7777, 0.5928, 0.6353], ["O", 0.9083, 0.5777, 0.8186], ["O", 0.5476, 0.52, 0.6843], ["O", 0.0293, 0.005, 0.4715], ["Zn", 0.8183, 0.8802, 0.7294], ["O", 0.1978, 0.8104, 0.7819], ["Zn", 0.1089, 0.0668, 0.7409], ["O", 0.7234, 0.581, 0.5396], ["O", 0.0707, 0.2033, 0.9627], ["O", 0.5281, 0.9897, 0.4831], ["Ga", 0.6216, 0.0782, 0.7569], ["O", 0.4074, 0.8869, 0.9886], ["Ga", 0.6198, 0.645, 0.4977], ["Zn", 0.6528, 0.4042, 0.77], ["O", 0.3716, 0.3717, 0.6249], ["O", 0.7568, 0.5184, 0.7392], ["Ga", 0.3376, 0.9463, 0.6292], ["O", 0.4389, 0.1864, 0.4642], ["O", 0.4535, 0.1077, 0.7515], ["Ga", 0.3505, 0.4776, 0.819], ["O", 0.5515, 0.1126, 0.564], ["O", 0.4317, 0.6334, 0.8243], ["Zn", 0.3942, 0.5443, 0.9168], ["O", 0.02, 0.1245, 0.6379], ["O", 0.38, 0.2649, 0.5446], ["Zn", 0.6268, 0.9987, 0.6478], ["Zn", 0.9188, 0.0144, 0.8528], ["Ga", 0.1657, 0.1338, 0.9237], ["O", 0.2025, 0.0934, 0.7978], ["O", 0.0987, 0.3767, 0.6574], ["O", 0.8061, 0.9115, 0.983], ["O", 0.9074, 0.7512, 0.7529], ["O", 0.5943, 0.5565, 0.8965], ["O", 0.7933, 0.7418, 0.9077], ["Ga", 0.1528, 0.1511, 0.6012], ["Zn", 0.1229, 0.3675, 0.7585], ["O", 0.2889, 0.1916, 0.8855], ["O", 0.6732, 0.7563, 0.833], ["Ga", 0.4239, 0.5525, 0.7216], ["O", 0.9792, 0.5074, 0.4769], ["O", 0.5552, 0.1721, 0.6589], ["Ga", 0.4424, 0.122, 0.5195], ["O", 0.848, 0.9604, 0.5517], ["Zn", 0.376, 0.883, 0.911], ["Ga", 0.4338, 0.2745, 0.8973], ["Ga", 0.6846, 0.4045, 0.8828], ["O", 0.2512, 0.8112, 0.8759], ["Ga", 0.3303, 0.9968, 0.7793], ["Ga", 0.6795, 0.65, 0.9367], ["Zn", 0.1207, 0.7448, 0.9061], ["O", 0.8244, 0.3031, 0.6745], ["O", 0.4042, 0.7241, 0.7243], ["O", 0.4054, 0.8931, 0.5824], ["Ga", 0.4113, 0.1128, 0.6889], ["O", 0.2759, 0.4861, 0.7067], ["O", 0.5275, 0.7643, 0.5237], ["Ga", 0.7767, 0.7653, 0.6351], ["Zn", 0.3879, 0.284, 0.7559], ["Ga", 0.9287, 0.0106, 0.601], ["Ga", 0.7098, 0.2401, 0.6401], ["Ga", 0.2956, 0.7456, 0.8252], ["Zn", 0.5079, 0.4812, 0.6255], ["O", 0.0872, 0.0348, 0.5639], ["Ga", 0.9835, 0.2571, 0.6743], ["O", 0.2646, 0.3336, 0.7972], ["O", 0.0289, 0.2293, 0.7314], ["O", 0.918, 0.4788, 0.5664], ["O", 0.396, 0.4221, 0.872], ["O", 0.8699, 0.1705, 0.8266], ["O", 0.3536, 0.8263, 0.4473], ["Zn", 0.1521, 0.0877, 0.5016], ["O", 0.65, 0.8459, 0.6094], ["O", 0.0132, 0.8113, 0.9505], ["Zn", 0.6481, 0.0661, 0.9157], ["O", 0.2594, 0.9728, 0.7247], ["O", 0.667, 0.9692, 0.7166], ["O", 0.7536, 0.703, 0.4699], ["O", 0.0131, 0.6219, 0.8866], ["O", 0.3625, 0.3987, 0.4402], ["Zn", 0.9308, 0.88, 0.5056], ["O", 0.6384, 0.1059, 0.9794], ["O", 0.4165, 0.8853, 0.8108], ["O", 0.1336, 0.6115, 0.6198], ["O", 0.9278, 0.8454, 0.6315], ["Ga", 0.5925, 0.6121, 0.8395], ["O", 0.1722, 0.6547, 0.4493], ["O", 0.2582, 0.7497, 0.5319], ["Zn", 0.2093, 0.8976, 0.5591], ["O", 0.0614, 0.1365, 0.8766], ["O", 0.1347, 0.2951, 0.5729], ["O", 0.3045, 0.1162, 0.6281], ["O", 0.9453, 0.9978, 0.7543], ["Zn", 0.1125, 0.5528, 0.689], ["O", 0.3042, 0.2342, 0.7052], ["O", 0.1249, 0.7338, 0.6946], ["O", 0.6499, 0.019, 0.81], ["O", 0.2512, 0.0058, 0.948], ["Zn", 0.4486, 0.2245, 0.6], ["Ga", 0.1441, 0.6457, 0.5038], ["O", 0.453, 0.9496, 0.6718], ["Ga", 0.7645, 0.489, 0.588], ["O", 0.1346, 0.6323, 0.9826], ["O", 0.6005, 0.243, 0.8798], ["O", 0.2101, 0.5801, 0.8234], ["O", 0.3968, 0.7101, 0.9383], ["Zn", 0.6906, 0.1817, 0.8318], ["Ga", 0.8777, 0.7064, 0.8577], ["Ga", 0.8885, 0.5804, 0.5182], ["O", 0.0694, 0.3549, 0.8422], ["O", 0.2962, 0.4631, 0.9573], ["O", 0.308, 0.006, 0.5173], ["O", 0.8803, 0.8704, 0.4399], ["Ga", 0.2689, 0.358, 0.6675], ["O", 0.6039, 0.7374, 0.9772], ["O", 0.7013, 0.2276, 0.7671], ["Zn", 0.6935, 0.0266, 0.5588], ["Ga", 0.4024, 0.8641, 0.4988], ["Ga", 0.0607, 0.5266, 0.8429], ["O", 0.2004, 0.5095, 0.5369], ["O", 0.666, 0.1525, 0.4429], ["O", 0.0311, 0.5032, 0.7406]]}, "structure_after_r2scan": {"lattice_angstrom": [[10.88, 0.0, 0.0], [0.0, 10.88, 0.0], [0.0, 0.0, 32.239]], "sites_fractional": [["Si", 0.9821, 0.9745, 0.4224], ["Si", 0.3163, 0.2548, 0.4408], ["Si", 0.9504, 0.4538, 0.4296], ["Si", 0.2544, 0.7432, 0.4183], ["Si", 0.532, 0.0733, 0.4391], ["Si", 0.7498, 0.2473, 0.414], ["Si", 0.4757, 0.4869, 0.4227], ["Si", 0.7717, 0.7686, 0.4227], ["Si", 0.1162, 0.372, 0.3848], ["Si", 0.3746, 0.1239, 0.382], ["Si", 0.1249, 0.8717, 0.38], ["Si", 0.3768, 0.622, 0.3768], ["Si", 0.6159, 0.3766, 0.3794], ["Si", 0.8801, 0.1181, 0.3783], ["Si", 0.6202, 0.8849, 0.3851], ["Si", 0.8737, 0.6154, 0.3816], ["Si", 0.003, 0.2496, 0.3384], ["Si", 0.2483, 0.9996, 0.3387], ["Si", 0.9985, 0.7453, 0.3384], ["Si", 0.2439, 0.4947, 0.3391], ["Si", 0.4959, 0.2485, 0.3376], ["Si", 0.7473, 0.9956, 0.3383], ["Si", 0.5041, 0.7545, 0.339], ["Si", 0.7458, 0.499, 0.3378], ["Si", 0.125, 0.125, 0.2953], ["Si", 0.375, 0.375, 0.2953], ["Si", 0.125, 0.625, 0.2953], ["Si", 0.375, 0.875, 0.2953], ["Si", 0.625, 0.125, 0.2953], ["Si", 0.875, 0.375, 0.2953], ["Si", 0.625, 0.625, 0.2953], ["Si", 0.875, 0.875, 0.2953], ["Si", 0.0, 0.0, 0.2531], ["Si", 0.25, 0.25, 0.2531], ["Si", 0.0, 0.5, 0.2531], ["Si", 0.25, 0.75, 0.2531], ["Si", 0.5, 0.0, 0.2531], ["Si", 0.75, 0.25, 0.2531], ["Si", 0.5, 0.5, 0.2531], ["Si", 0.75, 0.75, 0.2531], ["Si", 0.125, 0.375, 0.2109], ["Si", 0.375, 0.125, 0.2109], ["Si", 0.125, 0.875, 0.2109], ["Si", 0.375, 0.625, 0.2109], ["Si", 0.625, 0.375, 0.2109], ["Si", 0.875, 0.125, 0.2109], ["Si", 0.625, 0.875, 0.2109], ["Si", 0.875, 0.625, 0.2109], ["Si", 0.0, 0.25, 0.1687], ["Si", 0.25, 0.0, 0.1687], ["Si", 0.0, 0.75, 0.1687], ["Si", 0.25, 0.5, 0.1687], ["Si", 0.5, 0.25, 0.1687], ["Si", 0.75, 0.0, 0.1687], ["Si", 0.5, 0.75, 0.1687], ["Si", 0.75, 0.5, 0.1687], ["Si", 0.125, 0.125, 0.1265], ["Si", 0.375, 0.375, 0.1265], ["Si", 0.125, 0.625, 0.1265], ["Si", 0.375, 0.875, 0.1265], ["Si", 0.625, 0.125, 0.1265], ["Si", 0.875, 0.375, 0.1265], ["Si", 0.625, 0.625, 0.1265], ["Si", 0.875, 0.875, 0.1265], ["Si", 0.0021, 0.0006, 0.0831], ["Si", 0.2507, 0.2524, 0.0824], ["Si", 0.9995, 0.5035, 0.0841], ["Si", 0.2573, 0.7468, 0.0835], ["Si", 0.4951, 0.0016, 0.0859], ["Si", 0.7512, 0.2496, 0.0858], ["Si", 0.5018, 0.4966, 0.0815], ["Si", 0.7488, 0.7515, 0.0837], ["Si", 0.1248, 0.3815, 0.0413], ["Si", 0.3784, 0.126, 0.0396], ["Si", 0.1348, 0.876, 0.0416], ["Si", 0.3822, 0.6267, 0.0378], ["Si", 0.6272, 0.3614, 0.04], ["Si", 0.879, 0.1344, 0.0429], ["Si", 0.608, 0.8685, 0.0454], ["Si", 0.8784, 0.6305, 0.0398], ["Si", 0.9816, 0.2797, 0.9991], ["Si", 0.2758, 0.9813, 0.9978], ["Si", 0.0338, 0.7349, 0.9991], ["Si", 0.2362, 0.518, 0.9981], ["Si", 0.5316, 0.2085, 0.9941], ["Si", 0.7329, 0.0077, 0.0125], ["Si", 0.48, 0.7683, 0.9879], ["Si", 0.7713, 0.4767, 0.0031], ["O", 0.1747, 0.8832, 0.621], ["Ga", 0.0773, 0.7562, 0.6364], ["O", 0.9902, 0.7153, 0.519], ["Ga", 0.6985, 0.576, 0.6875], ["Ga", 0.8816, 0.5795, 0.7642], ["O", 0.7987, 0.99, 0.9038], ["O", 0.762, 0.0851, 0.6201], ["Ga", 0.5382, 0.8959, 0.8359], ["Zn", 0.532, 0.8238, 0.706], ["O", 0.532, 0.5395, 0.4652], ["O", 0.9624, 0.8392, 0.8443], ["O", 0.6959, 0.7517, 0.6878], ["O", 0.4738, 0.2541, 0.9507], ["O", 0.2082, 0.2493, 0.478], ["O", 0.8216, 0.3615, 0.8895], ["Ga", 0.9256, 0.2569, 0.8667], ["Zn", 0.0637, 0.4551, 0.5969], ["Ga", 0.2349, 0.3454, 0.529], ["O", 0.5, 0.9488, 0.889], ["O", 0.6559, 0.4742, 0.8201], ["O", 0.4528, 0.438, 0.7647], ["O", 0.6906, 0.5303, 0.9654], ["Ga", 0.5129, 0.7727, 0.5796], ["Zn", 0.2808, 0.6231, 0.574], ["Ga", 0.8667, 0.8678, 0.9358], ["Ga", 0.23, 0.788, 0.7263], ["O", 0.8759, 0.3802, 0.9861], ["Zn", 0.8631, 0.1567, 0.7654], ["O", 0.4475, 0.6257, 0.5948], ["O", 0.8451, 0.3458, 0.4375], ["Ga", 0.1795, 0.205, 0.8376], ["Zn", 0.0025, 0.8361, 0.7858], ["O", 0.6433, 0.3742, 0.604], ["O", 0.7667, 0.5951, 0.6329], ["O", 0.9054, 0.5749, 0.8213], ["O", 0.5396, 0.5225, 0.6827], ["O", 0.026, 0.0037, 0.4706], ["Zn", 0.8012, 0.8717, 0.7303], ["O", 0.1745, 0.7844, 0.7807], ["Zn", 0.0881, 0.055, 0.7397], ["O", 0.7219, 0.5793, 0.5371], ["O", 0.0428, 0.2322, 0.9562], ["O", 0.5226, 0.9865, 0.481], ["Ga", 0.6045, 0.0831, 0.7554], ["O", 0.3891, 0.8929, 0.9797], ["Ga", 0.615, 0.6447, 0.497], ["Zn", 0.6399, 0.3958, 0.7665], ["O", 0.362, 0.3728, 0.6225], ["O", 0.7451, 0.5157, 0.7375], ["Ga", 0.3281, 0.9427, 0.6293], ["O", 0.4405, 0.188, 0.4639], ["O", 0.4353, 0.1076, 0.7476], ["Ga", 0.3437, 0.469, 0.8189], ["O", 0.5463, 0.1101, 0.5625], ["O", 0.4181, 0.628, 0.8192], ["Zn", 0.3982, 0.5381, 0.9199], ["O", 0.0139, 0.1295, 0.6358], ["O", 0.3713, 0.2596, 0.5429], ["Zn", 0.6249, 0.0007, 0.6513], ["Zn", 0.9072, 0.999, 0.8557], ["Ga", 0.1474, 0.1451, 0.925], ["O", 0.1832, 0.0852, 0.7968], ["O", 0.086, 0.3863, 0.6583], ["O", 0.8213, 0.9178, 0.986], ["O", 0.8937, 0.7399, 0.7511], ["O", 0.5931, 0.5588, 0.8912], ["O", 0.8046, 0.7271, 0.9084], ["Ga", 0.1481, 0.1546, 0.5998], ["Zn", 0.0939, 0.3453, 0.7671], ["O", 0.2734, 0.195, 0.8866], ["O", 0.6456, 0.769, 0.8307], ["Ga", 0.4178, 0.5533, 0.7215], ["O", 0.9759, 0.5044, 0.4763], ["O", 0.5484, 0.1765, 0.6562], ["Ga", 0.4373, 0.1163, 0.5191], ["O", 0.8463, 0.9631, 0.5512], ["Zn", 0.3699, 0.8507, 0.9129], ["Ga", 0.4221, 0.2744, 0.8976], ["Ga", 0.6708, 0.4076, 0.8733], ["O", 0.2477, 0.7708, 0.8801], ["Ga", 0.3153, 0.9981, 0.776], ["Ga", 0.6667, 0.6581, 0.9316], ["Zn", 0.1388, 0.6927, 0.9188], ["O", 0.82, 0.3159, 0.668], ["O", 0.3931, 0.724, 0.7234], ["O", 0.3945, 0.8891, 0.5818], ["Ga", 0.4031, 0.1212, 0.6845], ["O", 0.2704, 0.4938, 0.7035], ["O", 0.5207, 0.7641, 0.5217], ["Ga", 0.7696, 0.768, 0.6337], ["Zn", 0.3676, 0.2821, 0.7534], ["Ga", 0.924, 0.0102, 0.6013], ["Ga", 0.702, 0.2436, 0.6377], ["Ga", 0.2758, 0.7327, 0.8247], ["Zn", 0.4985, 0.4824, 0.6246], ["O", 0.0885, 0.0399, 0.5613], ["Ga", 0.9746, 0.2596, 0.6742], ["O", 0.2578, 0.3215, 0.7989], ["O", 0.0112, 0.2193, 0.7308], ["O", 0.9118, 0.4751, 0.5665], ["O", 0.3826, 0.4248, 0.8736], ["O", 0.8477, 0.1511, 0.8288], ["O", 0.3523, 0.8241, 0.4442], ["Zn", 0.1464, 0.0894, 0.5014], ["O", 0.6452, 0.8508, 0.6063], ["O", 0.0146, 0.7975, 0.9517], ["Zn", 0.6313, 0.9722, 0.9278], ["O", 0.2367, 0.9611, 0.7246], ["O", 0.654, 0.9691, 0.7163], ["O", 0.7425, 0.7103, 0.468], ["O", 0.0244, 0.5936, 0.8892], ["O", 0.3607, 0.3965, 0.4367], ["Zn", 0.9278, 0.8812, 0.506], ["O", 0.633, 0.0919, 0.9807], ["O", 0.3848, 0.8818, 0.8096], ["O", 0.13, 0.6185, 0.6086], ["O", 0.9228, 0.8433, 0.6288], ["Ga", 0.5799, 0.6197, 0.8347], ["O", 0.1649, 0.6546, 0.4452], ["O", 0.2539, 0.7552, 0.5267], ["Zn", 0.206, 0.8976, 0.5583], ["O", 0.0464, 0.1323, 0.8769], ["O", 0.1301, 0.3013, 0.5724], ["O", 0.2999, 0.1139, 0.6256], ["O", 0.927, 0.9878, 0.7552], ["Zn", 0.0973, 0.5457, 0.6994], ["O", 0.2908, 0.237, 0.701], ["O", 0.1133, 0.7212, 0.6915], ["O", 0.6133, 0.0234, 0.8085], ["O", 0.2172, 0.02, 0.9526], ["Zn", 0.4438, 0.2262, 0.598], ["Ga", 0.1418, 0.6462, 0.5001], ["O", 0.444, 0.9539, 0.6708], ["Ga", 0.7558, 0.4887, 0.5868], ["O", 0.1372, 0.6309, 0.9812], ["O", 0.5753, 0.2636, 0.8709], ["O", 0.1994, 0.5636, 0.8206], ["O", 0.4146, 0.6941, 0.9452], ["Zn", 0.6732, 0.1562, 0.8403], ["Ga", 0.9028, 0.6931, 0.8638], ["Ga", 0.8897, 0.5768, 0.5193], ["O", 0.0473, 0.3371, 0.8342], ["O", 0.2858, 0.4553, 0.9563], ["O", 0.3036, 0.0042, 0.5142], ["O", 0.8768, 0.8711, 0.4374], ["Ga", 0.2584, 0.3671, 0.6656], ["O", 0.6092, 0.7997, 0.9565], ["O", 0.6941, 0.2249, 0.762], ["Zn", 0.6869, 0.0176, 0.5625], ["Ga", 0.3926, 0.8593, 0.4967], ["Ga", 0.0556, 0.5084, 0.8416], ["O", 0.2076, 0.5114, 0.5299], ["O", 0.6641, 0.1505, 0.4415], ["O", 0.0138, 0.4871, 0.747]]}, "definitions": "The barrier for holes is the channel's valence edge less the insulator's, and that for electrons is the insulator's conduction edge less the channel's. By our own rule, the glass's valence edge passes over one filled level for every 20 anions, which in oxides usually puts it 0.2 to 0.7 eV under the highest, and with nitrogen can put it further. Its conduction edge passes over up to as many empty levels that are spread over fewer than ten atoms.", "notes_on_the_results": {"why_null": "Most of this design's stacks have no gap, so charge can cross their interfaces and pin the line-up. The mean barriers are left null, as are those of each stack with no gap."}, "run_times": ["r²SCAN and HSE06 on the channel's crystal in our DFT code (8 atoms): 26 s on 16 vCPUs (Intel Xeon).", "melt, quench and vibrations of the glass with PET-MAD, 6 runs (131 atoms): 2,308 to 2,856 s each on 4 vCPUs (AMD EPYC).", "r²SCAN relaxation of the glass in our DFT code, 6 runs (131 atoms): 234 to 1,365 s each on 16 vCPUs (AMD EPYC, Intel Xeon).", "levels of the glass in our DFT code, once with HSE06 and twice with dielectric-dependent PBE0, 6 runs (131 atoms): 646 to 1,236 s each on 16 vCPUs (Intel Xeon).", "melt and quench of the insulator on the channel with PET-MAD, 10 runs (242 atoms): 723 to 1,331 s each on 16 vCPUs (AMD EPYC, Intel Xeon).", "r²SCAN relaxation of the stack in our DFT code, 10 runs (242 atoms): 180 to 331 s each on 16 vCPUs (AMD EPYC, Intel Xeon)."]}